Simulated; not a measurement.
{"formula": "Sb2Se3", "space_group": "Pnma", "property": "the optical frequencies, with the atoms that move in each", "method": {"name": "lattice dynamics at Γ, starting from the crystal as relaxed in BEEF-vdW", "program": "VASP 6.6.1", "run_in": "BEEF-vdW", "as_run": ["VASP calculated the vibrations at Γ from displacements in BEEF-vdW, for the relaxed crystal."], "in_general": "The harmonic frequencies at the zone centre of the primitive cell are calculated in the ground state's own method and magnetic order, for a metal or an insulator. They leave out the longitudinal shift, anharmonicity and the rest of the zone, so they can't show that a crystal is stable. Against 15 or more crystals' measurements, r²SCAN's and HSE06's highest frequency was typically 2 or 3% off, more if soft. Our DFT code gives the force constants, or VASP the forces on displaced atoms, from which our own scripts take them. The scripts impose the crystal's symmetry and the acoustic sum rule, and find the modes."}, "notes": ["VASP calculated the vibrations at Γ from displacements in BEEF-vdW, for the relaxed crystal."], "caution": "Some of these results are doubtful; see the notes after them.", "values": {"lowest_optical_vibration_at_Γ_in_cm⁻¹": 8, "highest_vibration_at_Γ_without_the_longitudinal_shift_in_cm⁻¹": 220}, "structure": {"cell": {"a": 12.854, "b": 4.06, "c": 11.891}, "sites": [["Sb", "4c", 0.0399, 0.25, 0.1689], ["Sb", "4c", 0.3642, 0.25, 0.9619], ["Se", "4c", 0.0501, 0.25, 0.6289], ["Se", "4c", 0.204, 0.25, 0.3098], ["Se", "4c", 0.3713, 0.25, 0.5513]], "relaxed_in": "BEEF-vdW", "starting_structure": "a measured one from the Crystallography Open Database"}, "notes_on_the_results": {"notes": ["Optical vibrations at Γ in cm⁻¹, each with the element that has the largest share of its kinetic energy: 8 (55% Sb), 24 (52% Se), 27 (54% Sb), 32 (67% Sb), 38 (71% Sb), 38 (89% Sb), 39 (90% Sb), 41 (58% Se), 42 (81% Sb), 43 (80% Sb), 46 (51% Sb), 46 (71% Sb), 46 (73% Sb), 55 (62% Sb), 56 (59% Sb), 61 (56% Sb), 61 (57% Sb), 73 (63% Se), 75 (66% Se), 78 (61% Se), 79 (63% Se), 80 (71% Se), 80 (63% Se), 83 (52% Se), 86 (53% Se), 88 (56% Se), 90 (63% Se), 97 (99% Se), 99 (99% Se), 102 (96% Se), 103 (95% Se), 112 (99% Se), 113 (99% Se), 118 (88% Se), 118 (90% Se), 123 (90% Se), 124 (90% Se), 138 (70% Se), 139 (70% Se), 141 (74% Se), 141 (73% Se), 150 (78% Se), 151 (78% Se), 161 (69% Se), 161 (69% Se), 177 (51% Se), 178 (53% Se), 181 (70% Se), 183 (70% Se), 188 (64% Se), 196 (64% Se), 197 (59% Se), 200 (62% Se), 204 (58% Se), 204 (59% Se), 216 (57% Se), 220 (57% Se). In a polar crystal these are the transverse frequencies.", "The lowest frequency is too near zero to tell whether the crystal would distort, since for such a vibration a real one under 20 cm⁻¹ can't be told from an imaginary one.", "Each element's frequency in cm⁻¹, if one of its atoms moved in every primitive cell, all in step, with the other atoms held, as a root mean square over sites and directions: Sb 109 and Se 126. The root mean square of all the frequencies at Γ, with the three acoustic ones as zero, is 120 cm⁻¹."], "on_the_method": {"caveats": ["The lowest frequency is too near zero to tell whether the crystal would distort, since for such a vibration a real one under 20 cm⁻¹ can't be told from an imaginary one."]}}, "run_times": {"this_calculation": ["VASP, BEEF-vdW forces in one displaced cell for Γ phonons, 40 runs (20 atoms): from 6.3 min (40 k-points) to 31 min (144 k-points) on 16 vCPUs, summing to 10 h."]}}